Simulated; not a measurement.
{"formula": "PdTeO3", "space_group": "P2_1/m", "property": "electronic permittivity and Born charges", "method": {"name": "HSE06 perturbation theory, with the ions held, on the structure from r²SCAN+rVV10", "program": "dft", "known_error": "In our tests of HSE06 on 19 crystals without moments, the electronic permittivity was typically 2% from the measured one, and at worst 35% too low."}, "notes": ["The indices and the reflectance, at normal incidence, hold well below the gap and above the vibrations, and the polarisability is by Clausius and Mossotti's relation. A single permittivity is a mean over directions, and the single index and the reflectance follow from the mean electronic permittivity. The principal indices are listed lowest first, and the birefringence is their spread.", "Tensors have x along a and y in the plane of a and b, and a Born tensor is that of the atom at its site's listed position, with a row for each direction of the field. An element's sites are numbered in the structure's order.", "The structure's stability wasn't tested in HSE06.", "The values leave out spin–orbit coupling."], "caution": "Some of these results are doubtful; see the notes after them.", "values": {"electronic_permittivity": 4.81, "refractive_index": 2.19, "principal_refractive_indices": [2.158, 2.19, 2.233], "birefringence": 0.074, "reflectance_below_the_gap": 0.14, "electronic_polarisability_Å3_per_formula_unit": 10.1, "electronic_permittivity_tensor": [[4.66, 0, 0.01], [0, 4.99, 0], [0.01, 0, 4.79]], "born_charges_e": [{"site": "Pd", "mean": 1.67, "tensor": [[1.48, 0.99, 0.64], [0.81, 1.72, -1.27], [0.22, -1.01, 1.81]]}, {"site": "Te", "mean": 3.83, "tensor": [[3.94, 0, -0.98], [0, 3.64, 0], [-0.35, 0, 3.9]]}, {"site": "O1", "mean": -1.73, "tensor": [[-1.72, 0, 1.47], [0, -1.83, 0], [0.85, 0, -1.63]]}, {"site": "O2", "mean": -1.89, "tensor": [[-1.85, -0.55, -0.56], [-0.86, -1.77, -0.28], [-0.36, 0.23, -2.04]]}]}, "structure": {"cell": {"a": 3.885, "b": 6.245, "c": 6.396, "beta": 102.86}, "sites": [["Pd", "2a", 0, 0, 0], ["Te", "2e", 0.3561, 0.25, 0.6421], ["O", "2e", 0.2891, 0.25, 0.937], ["O", "4f", 0.3132, 0.5241, 0.2965]], "relaxed_in": "r²SCAN+rVV10", "starting_structure": "a calculated one from the Alexandria database"}, "ground_state": {"method": "r²SCAN+rVV10", "program": "dft", "energy_above_hull_meV_per_atom": 70, "magnetic_order": "none"}, "notes_on_the_results": {"notes": ["Light that passes straight through the layers has indices of 2.159 and 2.233, which differ by 0.074.", "Where the gap without exact exchange is narrow or closed, as it is here, HSE06's electronic permittivity can be far off.", "The remaining notes are on the crystal's structure and ground state.", "Learned potentials relaxed some other structures of this formula and put them higher, and DFT didn't calculate them, so one may still be lower.", "In our tests on compounds of Rh, Ir, Pd, Pt or Au with oxygen or a halogen, so narrow a gap in r²SCAN+rVV10 was typically 45 to 65% narrower than HSE06's, which may itself be too wide."]}, "run_times": {"this_property": ["HSE06 single point (10 atoms, 60 k-points): 11 s on 16 vCPUs (AMD EPYC).", "HSE06 DFPT permittivity and Born charges with their ground state (10 atoms, 60 k-points, further k-points of its own for the field's response): 63 s on 16 vCPUs (AMD EPYC).", "Together these used 20 vCPU-minutes."]}}